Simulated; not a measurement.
{"formula": "PbInPuBr6", "space_group": "P-31c", "property": "magnetic ground state among collinear orders", "method": {"name": "r²SCAN+rVV10", "program": "dft", "known_error": "On compounds of Ce, Yb and the actinides in our tests, it told rightly whether a magnet has a net moment or is an antiferromagnet in 29 of 41, and gave moments to 30 of 43 that have no magnetic order."}, "notes": ["The moments are spins alone, and a site's is that within a sphere whose radius is about 0.4 of its atom's shortest bond.", "The values with spin–orbit coupling rest on a further run, with no atom moved and the spins started along c. All the others leave it out. A small change in an actinide's spin doesn't show that the coupling matters little.", "A partly filled 5f shell has several states in r²SCAN, and a calculation can end in one that is up to 0.1 eV per atom above the lowest, with another gap and another ranking of the magnetic orders.", "The moments on plutonium are the spins alone, without the orbital moment, which opposes the spin and is usually as large or larger. The real moments on plutonium, and their order, may be quite different, or they may vanish. With five 5f electrons plutonium's real moment is about 1 μB at most, and with six it is zero, so a larger spin here doesn't mean a larger real moment.", "r²SCAN puts the filled 5f levels of plutonium too high and the empty ones too low, so the real gap may be much wider than r²SCAN's, as it was by 1.5 to 2 eV in our tests of three dioxides.", "With spin–orbit coupling a gap in r²SCAN+rVV10 is usually too narrow, so it needn't be nearer the real one than the gap without."], "caution": "Some of these results are doubtful; see the notes after them.", "values": {"magnetic_order": "ferromagnetic", "kind_of_order_is_decided_in_this_method": false, "net_moment_μB_per_formula_unit": 5.0, "magnetisation_T": 0.17, "site_moments_μB": {"Pu": 4.81}, "with_spin_orbit": {"sizes_of_spin_moments_μB": {"Pu": 4.64}, "net_spin_moment_μB_per_formula_unit": 4.86}, "without_it_on_the_same_k_points": {"sizes_of_spin_moments_μB": {"Pu": 4.81}, "net_spin_moment_μB_per_formula_unit": 5.0}, "list_of_orders_from_another_structure_or_filling": [{"order": "spins opposed in 2/3 of the Pu–Pu pairs at 7.63 Å and all at 7.99 Å", "energy_meV_per_magnetic_atom": 0.0}, {"order": "parallel spins", "energy_meV_per_magnetic_atom": 0}, {"order": "spins opposed in 2/3 of the Pu–Pu pairs at 7.63 Å and none at 7.99 Å", "energy_meV_per_magnetic_atom": 0.1}, {"order": "spins opposed in none of the Pu–Pu pairs at 7.63 Å and all at 7.99 Å", "energy_meV_per_magnetic_atom": 0.8}]}, "structure": {"cell": {"a": 7.632, "c": 13.347}, "sites": [["Pb", "2c", "1/3", "2/3", 0.25], ["In", "2b", 0, 0, 0], ["Pu", "2d", "2/3", "1/3", 0.25], ["Br", "12i", 0.0141, 0.3686, 0.6264]], "relaxed_in": "r²SCAN+rVV10", "starting_structure": "a calculated one from the Alexandria database"}, "ground_state": {"method": "r²SCAN+rVV10", "program": "dft", "energy_above_hull_meV_per_atom": 50}, "notes_on_the_results": {"notes": ["By their coarse meshes of k-points, the list's energies can be several meV off.", "The runs in the list of orders had another structure, spin state or filling of the orbitals than the ground state, so their energies don't measure the coupling of its spins.", "The magnetic order is undecided, since the lowest states are too close to rank with confidence. One of them has opposed spins and no net moment, and the values are for another. The spins lie 7.6 Å or more apart and hardly couple, so they would be paramagnetic at all but the lowest temperatures.", "This is the lowest state found from 14 collinear starts. The list's distances and energies, per Pu, are from rougher runs with fewer k-points, on one structure close to the final one. With the two compared states relaxed and with the full k-points, the best other state lies 0.1 meV per Pu higher.", "Parallel spins gain 282 meV per Pu on leaving the crystal's symmetry, under which the electrons share a degenerate level's orbitals equally. That comes from filling some of those orbitals rather than others, together with the distortion, and mostly from the filling if the atoms hardly move.", "Spin–orbit coupling, which the search of orders leaves out, splits an f shell's levels by itself, so the real crystal may gain nothing by distorting.", "A distortion to a lower symmetry strains the crystal by up to 0.3% and shifts atoms by up to 0.03 Å, which is averaged out in the structure that is given. Before that averaging, Pu has 6 Br (4 at 2.87 and 2 at 2.89 Å)."]}}